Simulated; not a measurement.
{"material": "amorphous Sb₄₄Te₅₆", "family": "selector and phase-change alloys", "design": {"base": "Te", "second": "Sb", "second_percent": 44, "third": null, "third_percent": 0, "fourth": null, "fourth_percent": 0}, "nominal_atomic_percent": {"Sb": 44.0, "Te": 56.0}, "method": "One cell of this glass, which learned potentials quenched from the melt and DFT then relaxed. One cell's values scatter about the glass's. The melts were cooled under a load, which was chosen to bring six trial glasses near their measured densities. So fast a quench leaves more disorder than a real glass has, and the composition may really crystallise or unmix. VASP then calculated the cells in r²SCAN+rVV10 at one k-point, without spin. A cell counts as relaxed if no force is over 0.15 eV/Å. A learned potential proposes how the ions follow a strain or a field, and directions in which it slides are pinned. That can leave one cell's modulus a fifth too high. The moduli are Voigt's averages, an upper bound. Neighbours are counted within 0.4 Å of the sum of their covalent radii but not across four-membered rings, and their means are over the atoms. The mean bond length averages each kind of bond's median. The formation energy is from the elements' crystals and molecules, whose runs had their own cutoff and k-meshes, with no correction. The electrons' responses are plain r²SCAN's. The spectrum is of independent electrons on a finer mesh, with the empty bands raised by HSE06's shift. Tauc's line is fitted where α is 100,000 to 400,000 per cm. The index is at 1550 nm, from that spectrum alone. The index leaves out the defects' absorption, below the Tauc gap or under 0.25 eV in r²SCAN. A nearly gapless cell's index can be a fifth from the others'.", "check_against_measurements": {"summary": "Against measurements on chalcogenide films and glasses, this method's mean error, and its root-mean-square error in a change, were: density 3% low and 4% (32 cases, and 1 with no value); Young's modulus 14% low and 20% (32 cases); index 7% high and 11% (18 cases); dielectric constant κ 4% high and 24% (8 cases, and 2 with no value); Tauc gap 22% low and 29% (27 cases). Over amorphous materials of all sorts, they were 1% high and 2% for 50 bond lengths, and 1% high and 13% for 53 coordination numbers. Between like materials the Tauc gap did no better than predicting no change. There were too few cases to judge dielectric constant κ. No formation energy or thermal conductivity was compared.", "properties": {"density": {"bar": "met", "least_change_taken_as_resolved": "10%"}, "Young's modulus": {"bar": "missed, with an error in a change of 20%, against a bar of 13% and 44% for predicting no change", "least_change_taken_as_resolved": "22%"}, "refractive index": {"bar": "missed, with an error in a change of 11%, against a bar of 3.5% and 22% for predicting no change", "least_change_taken_as_resolved": "13%"}, "mean bond length": {"bar": "missed, with an error in a change of 2.7% among films, against a bar of 2% and 22% for predicting no change", "least_change_taken_as_resolved": "4%"}, "mean coordination number": {"bar": "missed, with an error in a change of 13% (15% among films), against a bar of 10% and 69% for predicting no change", "least_change_taken_as_resolved": "17%"}}, "failed": {"Tauc gap, between like materials": "an error in a change of 29%, against a bar of 9% and 24% for predicting no change"}}, "atoms_in_the_cell": {"Sb": 44, "Te": 56}, "density_g_per_cm3": 5.909, "youngs_modulus_gpa": 20.469, "mean_coordination": 2.52, "mean_bond_length_angstrom": 2.884, "formation_energy_ev_per_atom": 0.012, "bulk_modulus_gpa": 18.243, "shear_modulus_gpa": 7.795, "failures": [], "structure_from_the_learned_potential": {"cubic_cell_side_angstrom": 14.921, "positions_angstrom": {"Sb": [[14.076, 0.821, 1.401], [8.087, 14.186, 4.077], [0.472, 10.193, 6.157], [5.874, 12.417, 6.622], [0.078, 4.776, 6.59], [6.121, 9.461, 14.028], [1.964, 3.464, 14.399], [2.937, 5.66, 12.737], [6.008, 2.903, 4.605], [9.894, 0.442, 6.088], [11.403, 4.021, 8.737], [12.501, 8.471, 0.87], [11.665, 13.841, 12.329], [3.973, 4.352, 9.834], [6.929, 5.401, 0.516], [8.168, 8.202, 3.306], [13.751, 11.727, 12.323], [2.511, 12.037, 5.281], [7.638, 4.239, 9.319], [10.063, 7.701, 14.311], [8.584, 8.345, 10.305], [13.695, 14.437, 7.178], [5.923, 9.949, 8.141], [2.83, 1.083, 6.296], [12.867, 6.364, 11.979], [10.244, 12.373, 8.844], [1.894, 14.422, 14.071], [7.492, 14.361, 12.849], [1.994, 7.901, 14.55], [11.576, 0.27, 9.727], [0.681, 9.324, 2.257], [10.516, 3.019, 12.542], [12.235, 8.596, 5.736], [10.871, 4.527, 4.647], [0.107, 12.296, 8.577], [1.213, 7.725, 9.63], [1.698, 7.976, 4.649], [2.93, 5.626, 2.837], [5.114, 0.483, 9.627], [5.223, 10.705, 2.852], [11.722, 0.418, 3.778], [3.78, 8.351, 10.865], [14.06, 3.351, 2.834], [5.379, 0.365, 1.406]], "Te": [[9.207, 9.876, 7.901], [12.646, 2.82, 6.113], [6.758, 6.915, 12.968], [8.136, 3.064, 14.221], [7.591, 1.943, 2.355], [13.805, 10.891, 3.934], [6.8, 13.045, 0.424], [9.375, 6.018, 2.007], [4.249, 3.8, 1.069], [8.04, 11.471, 5.029], [10.898, 9.102, 11.853], [1.922, 0.561, 1.797], [13.765, 6.63, 4.36], [6.707, 10.489, 10.871], [7.861, 7.129, 5.953], [10.694, 0.609, 14.33], [11.558, 12.74, 6.179], [12.745, 10.835, 9.409], [0.595, 14.285, 4.945], [6.102, 3.331, 11.51], [4.855, 13.976, 3.893], [0.23, 5.358, 1.085], [10.17, 13.519, 2.335], [4.861, 8.191, 1.353], [14.55, 1.118, 13.498], [8.68, 9.969, 0.428], [7.49, 14.113, 8.155], [12.24, 4.742, 14.196], [2.804, 10.072, 12.941], [1.839, 3.524, 4.375], [14.682, 12.076, 0.131], [8.593, 3.219, 5.917], [2.446, 6.364, 7.514], [9.044, 1.313, 10.308], [5.992, 6.547, 8.995], [4.422, 9.264, 5.148], [9.774, 5.411, 10.868], [2.49, 11.554, 2.367], [5.125, 13.282, 11.667], [9.304, 12.273, 11.977], [0.485, 13.669, 11.065], [11.057, 2.756, 2.255], [14.256, 8.454, 13.352], [4.99, 2.852, 7.55], [5.511, 5.655, 4.256], [0.62, 5.276, 11.133], [12.034, 11.215, 0.349], [13.074, 2.573, 10.536], [10.422, 6.634, 6.953], [3.238, 13.822, 8.122], [3.167, 10.366, 8.939], [10.703, 9.437, 3.495], [13.205, 6.2, 8.543], [2.491, 1.819, 10.704], [3.891, 1.394, 13.226], [0.894, 2.174, 8.08]]}}, "structure_relaxed_by_dft": {"cubic_cell_side_angstrom": 15.202, "positions_angstrom": {"Sb": [[14.161, 1.325, 1.484], [8.663, 14.276, 3.756], [0.633, 10.394, 6.404], [6.118, 12.803, 6.711], [15.188, 5.001, 6.901], [6.334, 9.314, 14.295], [1.789, 3.711, 14.749], [2.986, 5.844, 13.128], [6.059, 2.866, 4.637], [10.055, 0.121, 6.13], [11.614, 3.999, 8.984], [12.769, 8.52, 0.756], [11.806, 14.078, 12.752], [4.059, 4.49, 9.949], [6.962, 5.331, 0.354], [8.304, 8.159, 3.351], [13.944, 11.987, 12.73], [2.509, 12.306, 5.303], [7.837, 4.266, 9.455], [10.271, 7.668, 14.6], [8.859, 8.546, 10.336], [14.018, 14.775, 7.351], [6.13, 10.236, 8.195], [2.812, 1.071, 6.469], [13.044, 6.656, 12.154], [10.777, 12.479, 9.048], [1.813, 14.837, 14.509], [7.675, 14.691, 12.943], [2.249, 8.129, 14.886], [12.141, 0.2, 10.177], [0.653, 9.564, 2.476], [10.7, 3.053, 12.766], [12.319, 8.779, 5.962], [10.719, 4.431, 4.744], [0.171, 12.636, 8.781], [1.155, 7.906, 9.915], [1.867, 8.255, 4.809], [2.941, 5.652, 2.938], [5.091, 0.62, 9.859], [5.579, 11.414, 3.035], [12.357, 0.601, 3.816], [3.776, 8.598, 11.019], [14.217, 3.813, 3.044], [5.474, 0.284, 1.237]], "Te": [[9.566, 10.119, 8.007], [12.78, 3.049, 6.136], [7.172, 6.878, 13.132], [8.324, 3.041, 14.389], [7.443, 2.112, 2.241], [14.042, 10.974, 4.254], [7.178, 13.449, 0.304], [9.383, 5.978, 1.852], [4.061, 3.706, 1.218], [8.066, 11.647, 4.803], [11.073, 9.158, 12.053], [1.648, 0.625, 1.945], [14.304, 6.954, 4.801], [6.928, 10.56, 10.988], [8.042, 7.208, 6.026], [10.866, 0.707, 14.646], [11.799, 12.913, 6.397], [13.211, 10.942, 9.562], [0.471, 14.487, 5.046], [6.167, 3.216, 11.494], [5.017, 14.205, 3.79], [0.251, 5.636, 1.18], [11.117, 13.6, 2.546], [4.85, 8.057, 1.173], [14.837, 1.109, 13.603], [8.75, 9.948, 0.487], [7.985, 14.433, 8.094], [12.313, 5.041, 14.39], [2.82, 10.266, 13.102], [1.602, 3.703, 4.571], [14.468, 12.491, 0.339], [8.574, 2.974, 6.036], [2.381, 6.558, 7.771], [9.581, 1.334, 10.335], [6.088, 6.477, 9.154], [4.607, 9.819, 5.171], [9.94, 5.438, 11.007], [2.398, 11.795, 2.457], [5.306, 13.661, 11.761], [9.452, 12.557, 12.245], [0.198, 14.031, 11.305], [11.178, 2.756, 2.352], [14.535, 8.611, 13.628], [4.79, 2.986, 7.605], [5.523, 5.601, 4.321], [0.714, 5.53, 11.465], [12.002, 11.175, 0.199], [13.449, 2.686, 10.774], [10.573, 6.646, 7.066], [3.435, 14.051, 8.187], [3.41, 10.629, 9.066], [10.886, 9.298, 3.57], [13.305, 6.314, 8.841], [2.6, 1.753, 10.996], [3.837, 1.557, 13.598], [0.834, 1.987, 8.266]]}}, "run_times": ["melt and quench on a learned NEP in LAMMPS, and an anneal on PET-MAD-S 1.6, 6 runs (100 atoms): 872 to 1,255 s each on 4 vCPUs (AMD EPYC, Intel Xeon).", "r²SCAN+rVV10 relaxation in VASP, 6 runs (100 atoms): 912 to 1,664 s each on 16 vCPUs (AMD EPYC, Intel Xeon).", "r²SCAN response to a field in VASP (100 atoms): 2,265 s on 16 vCPUs (Intel Xeon).", "r²SCAN+rVV10 force constants in VASP (100 atoms): 594 s on 16 vCPUs (Intel Xeon).", "r²SCAN+rVV10 elastic constants in VASP, 6 runs (100 atoms): 892 to 1,407 s each on 16 vCPUs (AMD EPYC, Intel Xeon).", "HSE06 levels in VASP, 4 runs (100 atoms): 155 to 217 s each on 16 vCPUs (AMD EPYC, Intel Xeon).", "r²SCAN optical spectrum in VASP, 4 runs (100 atoms): 414 to 1,736 s each on 16 vCPUs (AMD EPYC, Intel Xeon).", "r²SCAN response to a field in VASP, with no result, 3 runs: 61 to 6,497 s each on 16 vCPUs (AMD EPYC, Intel Xeon)."]}